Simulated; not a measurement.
{"formula": "Sr3Au4Bi2", "space_group": "C2/m", "property": "relaxed structure and formation energy", "method": {"name": "r²SCAN+rVV10", "program": "our DFT code"}, "notes": ["A learned potential took the relaxation's first steps, and DFT finished it. No distortion of lower symmetry was looked for, except any that an order of spins or orbitals brings, so the crystal may be unstable against one.", "The values with spin–orbit coupling rest on a further run, with no atom moved. All the others leave it out. In our tests on six compounds, our DFT code and VASP differed by 0.01 eV per atom on average in the coupling's effect on the formation energy.", "The hull is built from a list of measured and predicted phases of these elements, in the same method. Most of those were relaxed by a learned potential and then loosely by DFT, which in a few left the potential's cell as it was.", "In our tests the cohesive energies of 22 transition metals missed by 0.4 eV per atom on average, and a compound carries its elements' errors in proportion.", "Without spin–orbit coupling, which lowers free atoms of Tl, Pb, Bi and Po, the cohesive energy is too high.", "The states at the Fermi level are averaged over about 0.1 eV.", "A label such as Sr1 counts that element's sites, in the structure's order.", "The formation energy is relative to fcc Sr (ferromagnetic in r²SCAN+rVV10, unlike the real metal; the moments lower that metal by about 8 meV per Sr atom), fcc Au and rhombohedral Bi.", "Our list of phases has no other structure of this formula, so none was compared."], "values": {"formation_energy_eV_per_atom": -0.777, "energy_above_hull_meV_per_atom": 28, "cohesive_energy_eV_per_atom": 3.69, "band_gap_eV": 0.0, "states_at_fermi_level_per_eV_per_atom": 0.27, "unenhanced_sommerfeld_coefficient_mJ_per_K2_per_mol_of_atoms": 0.64, "density_g_per_cm3": 9.78, "volume_Å3_per_atom": 27.71, "magnetic_order": "none", "formation_energy_with_spin_orbit_eV_per_atom": -0.764, "band_gap_with_spin_orbit_eV": 0.0, "states_at_fermi_level_with_spin_orbit_per_eV_per_atom": 0.3, "dimensions_of_bonding": 3, "is_polar": false, "nearest_neighbours_Å": {"Au–Au": 2.69, "Au–Bi": 2.8, "Sr–Au": 3.38}, "neighbours": {"Sr1": "8 Au (2 at 3.45, 4 at 3.48 and 2 at 3.56 Å) and 4 Bi at 3.47 Å", "Sr2": "8 Au at 3.38 to 3.64 Å and 4 Bi (1 at 3.43, 2 at 3.48 and 1 at 3.55 Å)", "Au1": "1 Au at 2.69 Å, 2 Bi at 2.80 Å and 6 Sr at 3.38 to 3.64 Å", "Au2": "2 Au at 2.70 Å, 1 Bi at 2.86 Å and 6 Sr (1 at 3.39, 3 at 3.45 and 2 at 3.48 Å)", "Bi": "3 Au (2 at 2.80 and 1 at 2.86 Å) and 6 Sr at 3.43 to 3.55 Å"}, "lowest_mixture_of_other_formulas": [{"formula": "SrAuBi", "space_group": "P6_3/mmc", "share_of_atoms": 0.667, "formation_energy_eV_per_atom": -0.83}, {"formula": "SrAu2", "space_group": "Imma", "share_of_atoms": 0.333, "formation_energy_eV_per_atom": -0.754, "structure_is_from": "the Materials Project"}], "energy_above_that_mixture_meV_per_atom": 28}, "structure": {"cell": {"a": 11.83, "b": 4.751, "c": 9.417, "beta": 109.54}, "sites": [["Sr", "2a", 0, 0, 0], ["Sr", "4i", 0.3401, 0, 0.3276], ["Au", "4i", 0.0553, 0, 0.396], ["Au", "4i", 0.2753, 0, 0.949], ["Bi", "4i", 0.3844, 0, 0.7197]], "relaxed_in": "r²SCAN+rVV10", "before_relaxation": {"source": "a calculated one from the Alexandria database", "space_group": "C2/m", "cell": {"a": 12.008, "b": 4.828, "c": 9.576, "beta": 109.26}, "sites": [["Sr", "2a", 0, 0, 0], ["Sr", "4i", 0.341, 0, 0.3258], ["Au", "4i", 0.0572, 0, 0.3976], ["Au", "4i", 0.2759, 0, 0.9495], ["Bi", "4i", 0.383, 0, 0.7185]]}}, "notes_on_the_results": {"notes": ["The relaxed crystal is itself among the listed phases, one from Alexandria.", "No lower state came from starting with parallel spins.", "Its electrons could fill whole bands, but these overlap the next by at least 1.91 eV."], "on_the_method": {"known_error": "On compounds with a large volume per atom in our tests, it missed measured formation enthalpies by 0.06 eV per atom and volumes by 1.7% on average. Its competing phases and elements may have used any of our builds. Put on one zero, their energies agreed within 0.13 meV per atom in nine of ten, but about one magnetic run in fifty ended in another state."}}, "run_times": {"relaxation_and_ground_state": ["The learned potential PET-MAD, first guess at the structure, which DFT may not use (9 atoms): 12 s on 4 vCPUs (Intel Xeon).", "Our DFT code, r²SCAN+rVV10 single point, 2 runs (9 atoms): 15 s (36 k-points, spin-polarised) and 15 s (120 k-points, light settings) on 4 vCPUs (AMD EPYC).", "Our DFT code, r²SCAN+rVV10 single point, 3 runs (9 atoms): from 8 s (120 k-points, spin-polarised, light settings) to 15 s (450 k-points) on 16 vCPUs (AMD EPYC), summing to 31 s.", "Our DFT code, r²SCAN+rVV10 relaxation (9 atoms, 180 k-points, 5 steps): 16 s on 16 vCPUs (AMD EPYC).", "Our DFT code, r²SCAN+rVV10 single point with band energies (9 atoms, 192 k-points, bands at 252 k-points): 27 s on 16 vCPUs (AMD EPYC).", "Our DFT code, r²SCAN+rVV10 single point with density of states (9 atoms, 100 k-points, 800-point k-mesh for the density of states): 15 s on 16 vCPUs (AMD EPYC).", "Our DFT code, r²SCAN+rVV10+SOC single point with density of states (9 atoms, 100 k-points, 800-point k-mesh for the density of states): 50 s on 16 vCPUs (AMD EPYC).", "Together these used 40 vCPU-minutes."]}}